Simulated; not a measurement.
{"series": "Core levels after adsorption of compounds of Mo on bare RuAl(110)", "what_changes": "the ligands", "about": "These values are gathered from the members' own records, and the series may have further members that aren't given here. A pair of members is compared in the methods that have both. The methods disagree on it if two put it in opposite orders, each by more than any stated margin, and it's otherwise too close to tell if one is within that margin. Signs are counted likewise. A percentage is null where the mean size is within the margin. Agreement between methods doesn't show that they're right.", "quantities": [{"quantity": "Mo 3d5/2 binding energy from the Fermi level, in eV", "methods_and_checks": ["Plane-wave PAW DFT in VASP 6.6.1, as the difference of total energies with and without a core hole, corrected on a surface for the hole's periodic images. Each functional takes the same structure, which r²SCAN+rVV10 in our DFT code relaxed, mostly from a learned potential's proposal. Each element's binding energies are tied to one measured line, so the functionals' agreement on their size shows little, and it's their changes between members that test them. The runs have a frozen core, and on our test molecules r²SCAN's 2p shifts of Al, Si, P and S were on average 6 to 7% larger than all-electron PySCF's, by up to 0.6 eV, and some metals' were off by as large a share or more. A small shift whose initial- and final-state parts nearly cancel can be off by a larger one. A member with unlike atoms of an element gives the sort that its note names. Unless the quantity names an element, that atom can be of another element from one member to the next, as the one that binds comes first. Outside metals each face has its own zero, its vacuum level, so a change of binding energy between faces includes that of their potentials, and spectra wouldn't show it as it stands. Members can differ in their site and coverage, and their own records have the known errors."], "members": [{"member": "MoO2Cl2", "note": "3d5/2 of Mo in MoO2Cl2, bonded to 2 O and 2 Cl, and to 2 Ru and Al of the surface; its own record has a doubt; its sort is unchecked against measurements", "r²SCAN": 229.46, "RPBE": 229.31, "PBEsol": 229.28}, {"member": "MoOCl4", "note": "3d5/2 of Mo in MoOCl4, bonded to O and 4 Cl, and to Al and Ru of the surface; its sort is unchecked against measurements", "r²SCAN": 228.59, "RPBE": 228.53, "PBEsol": 228.53}, {"member": "MoCl5", "note": "3d5/2 of Mo in MoCl5, bonded to 5 Cl, and to Al of the surface; its own record has a doubt; its sort is unchecked against measurements", "r²SCAN": 228.53, "RPBE": 228.59, "PBEsol": 228.57}, {"member": "MoF6", "note": "3d5/2 of Mo in MoF6, bonded to 6 F, and to Ru of the surface; its own record has a doubt; its sort is unchecked against measurements", "r²SCAN": 230.22, "RPBE": 230.07, "PBEsol": 230.07}, {"member": "Mo(CO)6", "note": "", "r²SCAN": 227.72, "RPBE": 227.76, "PBEsol": 227.72}], "agreement": {"margin": 0.1, "all methods": {"on_each_member's_sign": {"agree": 5, "disagree": 0}, "on_each_pair's_order": {"agree": 9, "disagree": 0, "too_close_to_tell": 1}}, "RPBE against r²SCAN": {"on_each_member's_sign": {"agree": 5, "disagree": 0}, "on_each_pair's_order": {"agree": 9, "disagree": 0, "too_close_to_tell": 1}, "mean_difference": -0.052, "mean_absolute_difference_as_percent_of_the_mean_size": 0.0, "mean_absolute_difference_in_changes_between_members_as_percent_of_their_mean_size": 10.3}, "PBEsol against r²SCAN": {"on_each_member's_sign": {"agree": 5, "disagree": 0}, "on_each_pair's_order": {"agree": 9, "disagree": 0, "too_close_to_tell": 1}, "mean_difference": -0.07, "mean_absolute_difference_as_percent_of_the_mean_size": 0.0, "mean_absolute_difference_in_changes_between_members_as_percent_of_their_mean_size": 9.9}}}, {"quantity": "shift of the named atom's line from the free molecule's, in eV", "methods_and_checks": ["Plane-wave PAW DFT in VASP 6.6.1, as the difference of total energies with and without a core hole, corrected on a surface for the hole's periodic images. Each functional takes the same structure, which r²SCAN+rVV10 in our DFT code relaxed, mostly from a learned potential's proposal. Each element's binding energies are tied to one measured line, so the functionals' agreement on their size shows little, and it's their changes between members that test them. The runs have a frozen core, and on our test molecules r²SCAN's 2p shifts of Al, Si, P and S were on average 6 to 7% larger than all-electron PySCF's, by up to 0.6 eV, and some metals' were off by as large a share or more. A small shift whose initial- and final-state parts nearly cancel can be off by a larger one. A member with unlike atoms of an element gives the sort that its note names. Unless the quantity names an element, that atom can be of another element from one member to the next, as the one that binds comes first. Outside metals each face has its own zero, its vacuum level, so a change of binding energy between faces includes that of their potentials, and spectra wouldn't show it as it stands. Members can differ in their site and coverage, and their own records have the known errors."], "members": [{"member": "MoO2Cl2", "note": "3d5/2 of Mo in MoO2Cl2, bonded to 2 O and 2 Cl, and to 2 Ru and Al of the surface; counted from free MoO2Cl2's Mo bonded to 2 O and 2 Cl; its own record has a doubt; its sort is unchecked against measurements", "r²SCAN": -5.41, "RPBE": -5.26, "PBEsol": -5.06}, {"member": "MoOCl4", "note": "3d5/2 of Mo in MoOCl4, bonded to O and 4 Cl, and to Al and Ru of the surface; counted from free MoOCl4's Mo bonded to O and 4 Cl; its sort is unchecked against measurements", "r²SCAN": -6.74, "RPBE": -6.45, "PBEsol": -6.21}, {"member": "MoF6", "note": "3d5/2 of Mo in MoF6, bonded to 6 F, and to Ru of the surface; counted from free MoF6's Mo bonded to 6 F; its own record has a doubt; its sort is unchecked against measurements", "r²SCAN": -8.71, "RPBE": -8.27, "PBEsol": -8.04}, {"member": "Mo(CO)6", "note": "", "r²SCAN": -2.38, "RPBE": -2.37, "PBEsol": -2.27}], "agreement": {"margin": 0.1, "all methods": {"on_each_member's_sign": {"agree": 4, "disagree": 0}, "on_each_pair's_order": {"agree": 6, "disagree": 0}}, "RPBE against r²SCAN": {"on_each_member's_sign": {"agree": 4, "disagree": 0}, "on_each_pair's_order": {"agree": 6, "disagree": 0}, "mean_difference": 0.223, "mean_absolute_difference_as_percent_of_the_mean_size": 3.8, "mean_absolute_difference_in_changes_between_members_as_percent_of_their_mean_size": 7.0}, "PBEsol against r²SCAN": {"on_each_member's_sign": {"agree": 4, "disagree": 0}, "on_each_pair's_order": {"agree": 6, "disagree": 0}, "mean_difference": 0.415, "mean_absolute_difference_as_percent_of_the_mean_size": 7.1, "mean_absolute_difference_in_changes_between_members_as_percent_of_their_mean_size": 9.2}}}, {"quantity": "Cl 2p3/2 binding energy from the Fermi level, in eV", "methods_and_checks": ["Plane-wave PAW DFT in VASP 6.6.1, as the difference of total energies with and without a core hole, corrected on a surface for the hole's periodic images. Each functional takes the same structure, which r²SCAN+rVV10 in our DFT code relaxed, mostly from a learned potential's proposal. Each element's binding energies are tied to one measured line, so the functionals' agreement on their size shows little, and it's their changes between members that test them. The runs have a frozen core, and on our test molecules r²SCAN's 2p shifts of Al, Si, P and S were on average 6 to 7% larger than all-electron PySCF's, by up to 0.6 eV, and some metals' were off by as large a share or more. A small shift whose initial- and final-state parts nearly cancel can be off by a larger one. A member with unlike atoms of an element gives the sort that its note names. Unless the quantity names an element, that atom can be of another element from one member to the next, as the one that binds comes first. Outside metals each face has its own zero, its vacuum level, so a change of binding energy between faces includes that of their potentials, and spectra wouldn't show it as it stands. Members can differ in their site and coverage, and their own records have the known errors."], "members": [{"member": "MoO2Cl2", "note": "2p3/2 of Cl in MoO2Cl2, bonded to Mo, and to Al and 2 Ru of the surface; its own record has a doubt; its sort is unchecked against measurements", "r²SCAN": 199.2, "RPBE": 199.21, "PBEsol": 199.27}, {"member": "MoOCl4", "note": "2p3/2 of Cl in MoOCl4, bonded to Mo, and to 2 Ru of the surface; its sort is unchecked against measurements", "r²SCAN": 198.82, "RPBE": 198.91, "PBEsol": 198.99}, {"member": "MoCl5", "note": "2p3/2 of Cl in MoCl5, bonded to Mo, and to Ru of the surface; its sort is unchecked against measurements", "r²SCAN": 198.24, "RPBE": 198.37, "PBEsol": 198.44}], "agreement": {"margin": 0.1, "all methods": {"on_each_member's_sign": {"agree": 3, "disagree": 0}, "on_each_pair's_order": {"agree": 3, "disagree": 0}}, "RPBE against r²SCAN": {"on_each_member's_sign": {"agree": 3, "disagree": 0}, "on_each_pair's_order": {"agree": 3, "disagree": 0}, "mean_difference": 0.0767, "mean_absolute_difference_as_percent_of_the_mean_size": 0.0, "mean_absolute_difference_in_changes_between_members_as_percent_of_their_mean_size": 12.5}, "PBEsol against r²SCAN": {"on_each_member's_sign": {"agree": 3, "disagree": 0}, "on_each_pair's_order": {"agree": 3, "disagree": 0}, "mean_difference": 0.147, "mean_absolute_difference_as_percent_of_the_mean_size": 0.1, "mean_absolute_difference_in_changes_between_members_as_percent_of_their_mean_size": 13.5}}}, {"quantity": "O 1s binding energy from the Fermi level, in eV", "methods_and_checks": ["Plane-wave PAW DFT in VASP 6.6.1, as the difference of total energies with and without a core hole, corrected on a surface for the hole's periodic images. Each functional takes the same structure, which r²SCAN+rVV10 in our DFT code relaxed, mostly from a learned potential's proposal. Each element's binding energies are tied to one measured line, so the functionals' agreement on their size shows little, and it's their changes between members that test them. The runs have a frozen core, and on our test molecules r²SCAN's 2p shifts of Al, Si, P and S were on average 6 to 7% larger than all-electron PySCF's, by up to 0.6 eV, and some metals' were off by as large a share or more. A small shift whose initial- and final-state parts nearly cancel can be off by a larger one. A member with unlike atoms of an element gives the sort that its note names. Unless the quantity names an element, that atom can be of another element from one member to the next, as the one that binds comes first. Outside metals each face has its own zero, its vacuum level, so a change of binding energy between faces includes that of their potentials, and spectra wouldn't show it as it stands. Members can differ in their site and coverage, and their own records have the known errors."], "members": [{"member": "MoO2Cl2", "note": "1s of O in MoO2Cl2, bonded to Mo, and to Al and Ru of the surface; its own record has a doubt; its sort is unchecked against measurements", "r²SCAN": 530.13, "RPBE": 530.18, "PBEsol": 530.39}, {"member": "MoOCl4", "note": "1s of O in MoOCl4, bonded to Mo, and to Al and 2 Ru of the surface; its sort is unchecked against measurements", "r²SCAN": 531.12, "RPBE": 531.16, "PBEsol": 531.38}, {"member": "Mo(CO)6", "note": "", "r²SCAN": 531.03, "RPBE": 531.05, "PBEsol": 531.21}], "agreement": {"margin": 0.1, "all methods": {"on_each_member's_sign": {"agree": 3, "disagree": 0}, "on_each_pair's_order": {"agree": 2, "disagree": 0, "too_close_to_tell": 1}}, "RPBE against r²SCAN": {"on_each_member's_sign": {"agree": 3, "disagree": 0}, "on_each_pair's_order": {"agree": 2, "disagree": 0, "too_close_to_tell": 1}, "mean_difference": 0.0367, "mean_absolute_difference_as_percent_of_the_mean_size": 0.0, "mean_absolute_difference_in_changes_between_members_as_percent_of_their_mean_size": 3.0}, "PBEsol against r²SCAN": {"on_each_member's_sign": {"agree": 3, "disagree": 0}, "on_each_pair's_order": {"agree": 2, "disagree": 0, "too_close_to_tell": 1}, "mean_difference": 0.233, "mean_absolute_difference_as_percent_of_the_mean_size": 0.0, "mean_absolute_difference_in_changes_between_members_as_percent_of_their_mean_size": 8.1}}}, {"quantity": "shift from the substrate's own line, of a surface atom that the species has changed, in eV", "methods_and_checks": ["Plane-wave PAW DFT in VASP 6.6.1, as the difference of total energies with and without a core hole, corrected on a surface for the hole's periodic images. Each functional takes the same structure, which r²SCAN+rVV10 in our DFT code relaxed, mostly from a learned potential's proposal. Each element's binding energies are tied to one measured line, so the functionals' agreement on their size shows little, and it's their changes between members that test them. The runs have a frozen core, and on our test molecules r²SCAN's 2p shifts of Al, Si, P and S were on average 6 to 7% larger than all-electron PySCF's, by up to 0.6 eV, and some metals' were off by as large a share or more. A small shift whose initial- and final-state parts nearly cancel can be off by a larger one. A member with unlike atoms of an element gives the sort that its note names. Unless the quantity names an element, that atom can be of another element from one member to the next, as the one that binds comes first. Outside metals each face has its own zero, its vacuum level, so a change of binding energy between faces includes that of their potentials, and spectra wouldn't show it as it stands. Members can differ in their site and coverage, and their own records have the known errors."], "members": [{"member": "MoO2Cl2", "note": "3d5/2 of surface Ru bonded to 6 Al and 4 Ru, and to O and Mo of the species; its own record has a doubt; its sort is unchecked against measurements", "r²SCAN": 0.55, "RPBE": 0.52, "PBEsol": 0.52}, {"member": "MoOCl4", "note": "3d5/2 of surface Ru bonded to 6 Al and 4 Ru, and to O of the species; the mean of 1 at -0.14 and 1 at 0.31 in r²SCAN; its sort is unchecked against measurements", "r²SCAN": 0.09, "RPBE": 0.08, "PBEsol": 0.1}, {"member": "MoCl5", "note": "3d5/2 of surface Ru bonded to 6 Al and 4 Ru, and to Cl of the species; its sort is unchecked against measurements", "r²SCAN": 0.3, "RPBE": 0.3, "PBEsol": 0.31}, {"member": "MoF6", "note": "3d5/2 of surface Ru bonded to 6 Al and 4 Ru, and to F of the species; its own record has a doubt; its sort is unchecked against measurements", "r²SCAN": -0.05, "RPBE": -0.05, "PBEsol": -0.03}, {"member": "Mo(CO)6", "note": "3d5/2 of surface Ru bonded to 6 Al and 4 Ru, and to C of the species; its sort is unchecked against measurements", "r²SCAN": 0.53, "RPBE": 0.5, "PBEsol": 0.49}], "agreement": {"margin": 0.1, "all methods": {"on_each_member's_sign": {"agree": 3, "disagree": 0, "too_close_to_tell": 2}, "on_each_pair's_order": {"agree": 9, "disagree": 0, "too_close_to_tell": 1}}, "RPBE against r²SCAN": {"on_each_member's_sign": {"agree": 3, "disagree": 0, "too_close_to_tell": 2}, "on_each_pair's_order": {"agree": 9, "disagree": 0, "too_close_to_tell": 1}, "mean_difference": -0.014, "mean_absolute_difference_as_percent_of_the_mean_size": 4.6, "mean_absolute_difference_in_changes_between_members_as_percent_of_their_mean_size": 5.5}, "PBEsol against r²SCAN": {"on_each_member's_sign": {"agree": 3, "disagree": 0, "too_close_to_tell": 2}, "on_each_pair's_order": {"agree": 9, "disagree": 0, "too_close_to_tell": 1}, "mean_difference": -0.006, "mean_absolute_difference_as_percent_of_the_mean_size": 7.2, "mean_absolute_difference_in_changes_between_members_as_percent_of_their_mean_size": 9.8}}}]}